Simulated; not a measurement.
{"material": "amorphous SiO₂/largely crystalline HfO₂ with an oxide layer of 75% Tc and 25% Zr", "family": "dipole layers between amorphous silica and largely crystalline hafnia", "design": {"dopant": "Tc", "codopant": "Zr", "share": 25}, "added_cations_1e14_per_cm2": {"Tc": 5.44, "Zr": 1.81}, "method": "Learned potentials made this structure. NEP89 quenched the two films, and PET-MAD relaxed them, and then, with every mass set to 25 u, melted the middle of the stack at 5000 K, held it at 3200 K for 4.5 ps, cooled it to 1400 K in 9 ps and then to 100 K, and relaxed it. r²SCAN at 500 eV (PAW, Γ point, dipole correction) then relaxed it for up to 12 steps, towards 0.12 eV/Å. Atoms tagged 0 stayed where the potentials put them, and those tagged 2 moved as one body. The undoped stacks' and crystalline oxides' values were calculated beforehand in the DFT code, with the same PAW files. A threshold shift is the vacuum step of a blank, which is the same stack with a layer of HfO₂, less this stack's. In trials with Tc alone, no chain of bonds joined the silica to the hafnia in 8 of 11 cells. The shift of such a cell is that of two separate faces with the oxide between them, and not of a bonded gate stack.", "check_against_measurements": "This method missed its check: for six elements, differences between mean shifts were 0.32 V off, where 0.25 was allowed and predicting no change gives 0.44. That supports a large change's direction, and not its size. The other quantities are unchecked. No measured shift was compared for Tc. No measured shift was compared for Zr.", "limits": "There is no silicon channel, gate metal or fixed charge, and the layer was put at the interface by hand. The potentials have no explicit long-range electrostatics. PET-MAD's energies favour large dipoles more than r²SCAN's do, so it probably exaggerates differences between layers. The slab's free faces can set its gap. The melt's height is fixed by an assumed volume for each oxide, which the added thickness mostly repeats.", "note": "This is one small glass. Its step scatters from glass to glass by 0.6 to 1.2 V, depending on the layer, so only the mean of many is a prediction. A state's shares are as the DFT code divides it among the atoms, and another division would give other shares.", "zero_of_the_shifts": "The blank only adds HfO₂ to HfO₂, which should shift nothing, yet its vacuum step lies 0.26 ± 0.05 V from that of the stack with no layer, for an unknown cause. So the zero of these shifts is unsure by about that much, and those from the blank were mostly more negative than the measured ones. This layer's mean shift is negative from the blank and positive from the stack with no layer, so the calculation doesn't show which way it moves a threshold.", "r2SCAN": {"vacuum_step_hafnia_less_silica_eV": -1.171, "slab_gap_eV": 1.399, "highest_filled_state_shares": {"O": 0.94, "Si": 0.01, "Hf": 0.04, "Tc": 0.01, "Zr": 0.0}, "lowest_empty_state_shares": {"O": 0.47, "Si": 0.0, "Hf": 0.02, "Tc": 0.51, "Zr": 0.0}, "threshold_shift_V": -0.095, "largest_force_left_eV_per_angstrom": 0.54, "dopants": {"Tc": {"effective_coordination_number": 4.24, "oxygen_bond_angstrom": 1.748, "share_of_its_oxygens_on_Si": 0.14, "share_of_its_oxygens_on_Hf": 0.46}, "Zr": {"effective_coordination_number": 6.79, "oxygen_bond_angstrom": 2.167, "share_of_its_oxygens_on_Si": 0.0, "share_of_its_oxygens_on_Hf": 0.93}}, "Si_O_Si_bridges": 45, "oxygens_on_one_Si": 6, "O_O_bonds": 0}, "structure_from_the_learned_potentials": {"cell_angstrom": [10.5, 10.5, 32.0], "elements": "O O Si O O O O O O Si Si O Si Si Si O O O Si O O O Si O O O Si Si O O Si O O O Si O Si O O Si O O O O O Si O Si O Si Si O O Si Si Si O O O O O Si O O O O Si Si O O O O Hf O O Hf Hf O O Hf O O O Hf O O O O O O O O O Hf O O O Hf Hf O O Hf O Hf O O Hf O Hf O Hf O O O Hf O Hf Hf O O O O O Hf Hf O Hf Hf Hf Hf O O O O O O Hf O O O O Hf O O O O Tc Zr O O O Tc O Tc O O Tc O O O O O O Tc O O O O O O O Tc Zr O O O O", "tags": "011110111000001011111011111000010110111000100010011000110110111011010101211221211111222112112222112221111222212121111222221121121111112211222222111111111111111111111111111111111", "positions_angstrom": [[4.499, 5.243, 8.301], [1.752, 2.912, 10.212], [5.235, 4.896, 12.53], [6.348, 1.508, 14.633], [4.94, 9.256, 18.967], [5.368, 9.921, 8.131], [8.585, 6.914, 13.725], [9.145, 0.202, 10.141], [2.304, 7.899, 11.87], [0.792, 3.009, 8.951], [7.914, 2.068, 6.677], [8.447, 5.785, 8.81], [2.76, 0.124, 5.937], [0.438, 2.083, 6.166], [7.823, 6.988, 9.686], [2.792, 8.955, 5.523], [7.898, 6.755, 11.285], [1.783, 5.199, 11.534], [9.169, 2.974, 12.891], [7.079, 8.889, 12.664], [0.822, 9.238, 10.132], [0.823, 3.657, 5.782], [2.21, 9.315, 11.013], [5.822, 0.551, 12.546], [9.558, 8.702, 11.913], [8.258, 4.299, 13.009], [1.473, 3.607, 11.68], [3.788, 9.513, 8.324], [1.086, 4.467, 8.232], [6.609, 2.054, 5.672], [2.963, 7.455, 6.354], [6.219, 7.016, 9.348], [4.731, 3.863, 6.047], [6.24, 5.658, 13.566], [5.031, 5.933, 9.693], [4.02, 1.155, 5.518], [2.877, 6.396, 11.637], [2.242, 0.052, 12.056], [3.784, 1.21, 13.959], [8.201, 5.135, 7.353], [9.337, 1.757, 5.924], [6.716, 5.608, 6.784], [8.389, 2.002, 11.849], [8.079, 3.522, 7.381], [2.84, 0.066, 7.556], [6.01, 0.874, 8.546], [5.569, 4.96, 10.914], [5.057, 2.26, 6.204], [9.622, 5.495, 6.583], [8.46, 1.659, 10.25], [7.804, 5.503, 13.919], [3.342, 8.028, 7.831], [1.396, 0.926, 5.476], [5.08, 5.308, 6.772], [2.289, 1.131, 13.301], [8.297, 7.84, 12.427], [7.493, 1.018, 7.868], [2.268, 2.671, 12.705], [3.895, 5.79, 12.755], [1.676, 6.366, 6.371], [3.691, 6.603, 10.256], [5.202, 1.792, 13.475], [9.642, 2.677, 9.57], [4.261, 6.503, 5.973], [3.412, 9.554, 9.918], [8.116, 5.086, 15.481], [0.707, 5.04, 6.72], [9.72, 9.241, 10.373], [0.707, 1.94, 7.748], [5.159, 3.315, 12.936], [5.08, 1.998, 7.817], [6.742, 1.42, 9.976], [9.082, 4.782, 24.985], [9.436, 0.372, 19.559], [8.496, 10.372, 14.382], [3.83, 2.195, 26.09], [7.33, 2.196, 26.092], [7.137, 10.463, 20.648], [5.579, 6.144, 26.465], [7.887, 1.493, 18.757], [2.071, 2.385, 22.805], [3.822, 7.924, 20.93], [8.991, 7.606, 22.444], [10.08, 0.998, 15.65], [0.326, 8.919, 24.709], [9.083, 3.34, 26.514], [3.83, 8.918, 24.706], [3.778, 2.652, 20.985], [5.555, 5.033, 22.828], [3.834, 6.196, 24.506], [0.626, 1.682, 17.154], [1.19, 0.276, 20.701], [7.324, 8.917, 24.707], [9.074, 10.031, 24.992], [7.328, 6.198, 24.506], [9.075, 0.896, 26.464], [0.319, 5.196, 20.932], [0.258, 6.581, 22.392], [5.578, 10.034, 24.995], [7.334, 3.668, 24.698], [2.079, 3.338, 26.508], [0.413, 1.179, 22.408], [5.644, 10.291, 22.823], [0.54, 1.59, 19.099], [9.067, 5.101, 22.846], [0.33, 6.199, 24.505], [5.582, 4.784, 24.983], [5.579, 0.899, 26.471], [0.327, 7.441, 26.095], [7.22, 7.91, 20.743], [3.828, 7.442, 26.095], [2.864, 0.882, 18.687], [9.074, 8.586, 26.519], [5.596, 7.572, 22.63], [5.532, 3.811, 21.152], [2.108, 7.642, 22.465], [7.327, 6.448, 22.346], [0.328, 2.195, 26.088], [2.078, 6.142, 26.461], [3.832, 3.666, 24.696], [2.078, 0.896, 26.462], [0.326, 0.947, 24.505], [9.34, 2.898, 19.092], [7.321, 1.216, 22.303], [7.325, 7.442, 26.096], [7.208, 2.567, 20.628], [2.111, 3.877, 21.319], [2.078, 10.03, 24.99], [5.543, 9.044, 21.173], [3.847, 6.473, 22.41], [2.08, 5.157, 22.901], [9.102, 10.34, 22.619], [5.621, 2.33, 22.614], [8.05, 5.734, 18.287], [3.836, 0.947, 24.507], [2.078, 8.585, 26.517], [3.797, 1.254, 22.447], [9.389, 8.288, 18.873], [7.326, 0.948, 24.508], [0.33, 3.668, 24.694], [5.575, 8.589, 26.524], [2.082, 4.782, 24.983], [9.078, 6.144, 26.463], [5.581, 3.342, 26.51], [3.749, 10.306, 21.045], [3.162, 5.83, 17.901], [9.597, 8.088, 17.144], [9.078, 3.845, 21.031], [1.169, 0.774, 14.371], [8.782, 8.281, 9.415], [10.39, 9.46, 16.404], [6.836, 10.256, 13.966], [6.014, 9.343, 15.078], [4.372, 0.202, 18.187], [8.086, 7.884, 16.426], [2.027, 10.265, 22.89], [2.188, 9.059, 21.041], [10.452, 3.537, 12.114], [4.204, 10.39, 16.561], [7.313, 5.044, 20.896], [9.05, 2.37, 22.451], [5.015, 3.984, 18.999], [5.702, 1.302, 18.432], [7.242, 4.928, 17.061], [0.484, 2.648, 20.917], [3.774, 5.145, 20.926], [0.36, 8.403, 21.191], [8.466, 0.957, 16.996], [2.085, 8.836, 19.394], [5.716, 5.581, 16.833], [0.019, 6.716, 16.854], [3.474, 4.215, 18.192], [8.896, 9.099, 20.848], [3.567, 3.405, 16.728], [2.077, 3.549, 19.097], [9.435, 2.388, 14.352], [7.13, 3.278, 17.484]]}, "structure_after_r2SCAN": {"cell_angstrom": [10.5, 10.5, 32.0], "elements": "O O Si O O O O O O Si Si O Si Si Si O O O Si O O O Si O O O Si Si O O Si O O O Si O Si O O Si O O O O O Si O Si O Si Si O O Si Si Si O O O O O Si O O O O Si Si O O O O Hf O O Hf Hf O O Hf O O O Hf O O O O O O O O O Hf O O O Hf Hf O O Hf O Hf O O Hf O Hf O Hf O O O Hf O Hf Hf O O O O O Hf Hf O Hf Hf Hf Hf O O O O O O Hf O O O O Hf O O O O Tc Zr O O O Tc O Tc O O Tc O O O O O O Tc O O O O O O O Tc Zr O O O O", "tags": "011110111000001011111011111000010110111000100010011000110110111011010101211221211111222112112222112221111222212121111222221121121111112211222222111111111111111111111111111111111", "positions_angstrom": [[4.499, 5.243, 8.301], [1.763, 2.922, 10.2], [5.177, 4.954, 12.516], [6.255, 1.496, 14.585], [4.998, 9.625, 18.822], [5.368, 9.921, 8.131], [8.443, 7.102, 13.703], [9.103, 0.245, 10.184], [2.273, 7.968, 11.824], [0.792, 3.009, 8.951], [7.914, 2.068, 6.677], [8.447, 5.785, 8.81], [2.76, 0.124, 5.937], [0.438, 2.083, 6.166], [7.82, 7.023, 9.636], [2.792, 8.955, 5.523], [7.86, 6.835, 11.242], [1.773, 5.27, 11.427], [9.122, 3.16, 12.808], [7.094, 9.084, 12.477], [0.812, 9.303, 10.062], [0.823, 3.657, 5.782], [2.182, 9.381, 10.97], [5.755, 0.642, 12.465], [9.582, 8.727, 11.859], [8.263, 4.519, 12.924], [1.457, 3.688, 11.624], [3.788, 9.513, 8.324], [1.086, 4.467, 8.232], [6.609, 2.054, 5.672], [2.963, 7.455, 6.354], [6.217, 7.041, 9.292], [4.731, 3.863, 6.047], [6.16, 5.725, 13.562], [5.028, 5.973, 9.671], [4.02, 1.155, 5.518], [2.853, 6.47, 11.583], [2.186, 0.139, 11.987], [3.708, 1.264, 13.908], [8.201, 5.135, 7.353], [9.337, 1.757, 5.924], [6.716, 5.608, 6.784], [8.332, 2.155, 11.81], [8.079, 3.522, 7.381], [2.84, 0.066, 7.556], [6.01, 0.874, 8.546], [5.542, 5.012, 10.909], [5.057, 2.26, 6.204], [9.622, 5.495, 6.583], [8.437, 1.716, 10.235], [7.734, 5.654, 13.883], [3.342, 8.028, 7.831], [1.396, 0.926, 5.476], [5.08, 5.308, 6.772], [2.228, 1.221, 13.227], [8.263, 7.948, 12.345], [7.493, 1.018, 7.868], [2.241, 2.776, 12.675], [3.832, 5.842, 12.723], [1.676, 6.366, 6.371], [3.711, 6.686, 10.234], [5.123, 1.836, 13.414], [9.642, 2.694, 9.55], [4.261, 6.503, 5.973], [3.413, 9.588, 9.912], [8.071, 5.256, 15.438], [0.707, 5.04, 6.72], [9.714, 9.289, 10.323], [0.707, 1.94, 7.748], [5.119, 3.375, 12.931], [5.08, 1.998, 7.817], [6.729, 1.459, 9.959], [9.059, 5.225, 24.792], [9.442, 0.718, 19.399], [8.464, 10.485, 14.348], [3.807, 2.638, 25.898], [7.307, 2.639, 25.9], [7.114, 10.896, 20.458], [5.556, 6.588, 26.273], [7.856, 1.833, 18.618], [2.043, 2.817, 22.624], [3.777, 8.341, 20.737], [8.979, 8.024, 22.229], [10.038, 1.242, 15.566], [0.303, 9.362, 24.516], [9.06, 3.783, 26.322], [3.807, 9.361, 24.513], [3.745, 3.052, 20.801], [5.527, 5.469, 22.626], [3.811, 6.639, 24.314], [0.627, 2.008, 16.992], [1.253, 0.749, 20.513], [7.301, 9.36, 24.515], [9.052, 10.474, 24.8], [7.305, 6.641, 24.314], [9.052, 1.339, 26.272], [0.314, 5.648, 20.737], [0.232, 6.996, 22.223], [5.555, 10.477, 24.802], [7.311, 4.111, 24.506], [2.056, 3.78, 26.316], [0.384, 1.61, 22.218], [5.615, 10.733, 22.617], [0.524, 1.99, 18.925], [9.059, 5.537, 22.64], [0.307, 6.642, 24.313], [5.56, 5.227, 24.791], [5.556, 1.342, 26.279], [0.304, 7.884, 25.902], [7.196, 8.339, 20.551], [3.805, 7.885, 25.902], [2.97, 1.203, 18.396], [9.051, 9.029, 26.327], [5.571, 8.004, 22.425], [5.504, 4.214, 20.954], [2.109, 8.065, 22.316], [7.305, 6.87, 22.141], [0.305, 2.638, 25.896], [2.055, 6.585, 26.269], [3.809, 4.109, 24.504], [2.055, 1.339, 26.269], [0.303, 1.39, 24.313], [9.333, 3.226, 18.931], [7.292, 1.664, 22.127], [7.302, 7.885, 25.904], [7.166, 2.98, 20.435], [2.085, 4.293, 21.125], [2.055, 10.472, 24.797], [5.531, 9.473, 20.98], [3.846, 6.868, 22.222], [2.062, 5.584, 22.7], [9.068, 10.781, 22.444], [5.59, 2.773, 22.433], [8.721, 5.81, 18.266], [3.813, 1.39, 24.315], [2.055, 9.028, 26.325], [3.758, 1.674, 22.26], [9.541, 8.551, 18.87], [7.302, 1.391, 24.316], [0.307, 4.11, 24.502], [5.552, 9.032, 26.331], [2.059, 5.224, 24.791], [9.056, 6.587, 26.271], [5.558, 3.785, 26.317], [3.71, 10.695, 20.867], [3.239, 6.185, 17.681], [9.816, 8.286, 17.159], [9.064, 4.278, 20.807], [1.068, 0.897, 14.259], [8.782, 8.319, 9.366], [10.398, 9.721, 16.38], [6.83, 10.325, 13.861], [6.084, 9.301, 14.931], [4.438, 0.485, 17.883], [8.345, 7.84, 16.454], [2.014, 10.7, 22.7], [2.177, 9.445, 20.886], [10.432, 3.651, 12.035], [4.229, 10.483, 16.309], [7.278, 5.468, 20.696], [9.016, 2.813, 22.24], [4.941, 4.256, 18.798], [5.75, 1.614, 18.046], [7.537, 5.359, 17.166], [0.456, 3.086, 20.746], [3.755, 5.561, 20.723], [0.37, 8.954, 21.161], [8.43, 1.27, 16.874], [1.972, 9.18, 19.249], [6.158, 6.264, 17.358], [0.44, 7.068, 16.934], [3.446, 4.55, 17.947], [8.86, 9.543, 20.675], [3.528, 3.772, 16.466], [2.042, 3.915, 18.882], [9.357, 2.601, 14.28], [7.15, 3.744, 17.536]]}, "run_times": ["melt and quench of 2 cells with the learned potential PET-MAD, 64 runs (177 atoms): 2,389 to 5,946 s each on 4 vCPUs (AMD EPYC, Intel Xeon).", "r²SCAN relaxation, 128 runs (177 atoms): 175 to 1,146 s each on 16 vCPUs (AMD EPYC, Intel Xeon).", "HSE06 single point, 2 runs (177 atoms): 829 to 1,433 s each on 16 vCPUs (AMD EPYC, Intel Xeon)."]}